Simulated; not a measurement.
{"formula": "CuP10", "space_group": "P-1", "property": "orbital make-up of the electronic states", "method": {"name": "r²SCAN+rVV10, with Löwdin's projections of the states", "program": "our DFT code", "known_error": "In our tests on 61 crystals, our DFT code and VASP agreed within 0.05 eV on a centre and 1 point on a share nine times in ten, but another choice of orbitals often changes a share by 10 to 60% of itself, and typically moves a centre by 0.1 eV, or by 0.3 for an early metal's d and 0.7 for a metal's p."}, "notes": ["Our DFT code projects the states on free atoms' orbitals, made orthogonal by Löwdin's method, and our own script averages over energy, so counts and shares are approximate.", "A shell's centre is the mean energy of the middle 80% of its filled states, over all its element's atoms, and its marks are the means around their 10% and 90% points. Its count includes its share of the bonds, so a formally empty shell has one too.", "Energies are from the valence-band top, and states are counted down to −12 eV, or −17 for P 3p. A shell may have gaps between its marks, so its centre is a mean and needn't be a level. Weight in a distant band can pull a mark far out, and the centre too.", "The shares of the highest filled and the lowest empty state are means over any states that are degenerate with them. Those within 0.3 eV can differ, since a flatter band nearby can outweigh that state.", "The rest of the states lies in shells that aren't named, such as most elements' outer s, or in no orbital, as between the atoms. Most metals' empty p shells aren't projected on, so their neighbours' counts and shares take in part of that weight.", "The remaining notes are on the crystal's structure and ground state.", "The gap in r²SCAN+rVV10 is typically 20 to 30% too narrow, by our tests."], "structure": {"cell": {"a": 7.114, "b": 11.495, "c": 11.83, "alpha": 68.08, "beta": 83.5, "gamma": 84.02}, "sites": [["Cu", "2i", 0.2294, 0.1176, 0.468], ["Cu", "2i", 0.2262, 0.823, 0.7524], ["P", "2i", 0.0542, 0.3203, 0.9201], ["P", "2i", 0.0547, 0.5482, 0.6916], ["P", "2i", 0.0619, 0.8305, 0.462], ["P", "2i", 0.0672, 0.1018, 0.2005], ["P", "2i", 0.1626, 0.8968, 0.2638], ["P", "2i", 0.1672, 0.6307, 0.5004], ["P", "2i", 0.1725, 0.1276, 0.0086], ["P", "2i", 0.1848, 0.355, 0.7338], ["P", "2i", 0.2258, 0.4393, 0.9776], ["P", "2i", 0.2491, 0.2044, 0.259], ["P", "2i", 0.2504, 0.9054, 0.5453], ["P", "2i", 0.239, 0.6117, 0.795], ["P", "2i", 0.4796, 0.4271, 0.2918], ["P", "2i", 0.4892, 0.6497, 0.0567], ["P", "2i", 0.4766, 0.9063, 0.2677], ["P", "2i", 0.4881, 0.1594, 0.5327], ["P", "2i", 0.4794, 0.6381, 0.5127], ["P", "2i", 0.4849, 0.1471, 0.0131], ["P", "2i", 0.4925, 0.8862, 0.7923], ["P", "2i", 0.5002, 0.6278, 0.2487]], "relaxed_in": "r²SCAN+rVV10", "starting_structure": "a calculated one from the Materials Project"}, "values": {"filled_shells": {"Cu 3d": {"electrons_per_atom": 9.7, "centre_eV": -2.96, "lower_mark_eV": -4.4, "upper_mark_eV": -1.5}, "P 3p": {"electrons_per_atom": 3.4, "centre_eV": -4.36, "lower_mark_eV": -10.4, "upper_mark_eV": -1.2}}, "shares_within_0.3_eV_of_the_valence_band_top_percent": {"P 3p": 78, "Cu 3d": 14, "the rest": 8}, "shares_within_0.3_eV_of_the_conduction_band_bottom_percent": {"P 3p": 72, "Cu 3d": 1, "the rest": 27}, "shares_of_the_highest_filled_state_percent": {"P 3p": 79, "Cu 3d": 15, "the rest": 7}, "shares_of_the_lowest_empty_state_percent": {"P 3p": 73, "Cu 3d": 1, "the rest": 26}}, "ground_state": {"method": "r²SCAN+rVV10", "program": "our DFT code", "energy_above_hull_meV_per_atom": 0, "magnetic_order": "none"}, "run_times": {"this_property": ["Our DFT code, r²SCAN+rVV10 single point with density of states (44 atoms, 36 k-points, 240-point k-mesh for the density of states): 3.5 min on 16 vCPUs (AMD EPYC)."]}}